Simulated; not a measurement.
{"formula": "CaFe4Ge6", "space_group": "I-42m", "property": "plasma frequency and Fermi velocity", "method": {"name": "r²SCAN", "program": "The DFT code and BoltzTraP2 26.3.1", "known_error": "In our tests on 28 metals, its plasma frequencies missed the measured ones by 13% in the median and were mostly too high, most of all in the magnets Fe and FeSn, at 1.7 and 2.6 times the measured."}, "notes": ["BoltzTraP2 interpolated the bands from 288 irreducible k-points. The sums over the Fermi surface are at 300 K, without spin–orbit coupling, averaged over magnetic domains. The plasma frequency is Drude's, unscreened. All electrons are taken to have one mean free path λ, which isn't calculated. Correlations that make electrons heavier are left out.", "These are the figures of the magnetic order that is given, and can change much with that order.", "The remaining notes are on the crystal's structure and ground state.", "r²SCAN puts the magnetic metals Cr, Fe and Co too low in energy beside many of their compounds, so one that has been made can seem unstable, most of all where that element is among its competing phases.", "r²SCAN can give a metal moments that are too large, or that the real one lacks, and can choose the wrong order."], "caution": "The crystal's structure or ground state is in some doubt; see the notes after the results.", "structure": {"cell": {"a": 6.289, "c": 8.77}, "sites": [["Ca", "2a", 0, 0, 0], ["Fe", "8i", 0.1581, 0.1581, 0.4156], ["Ge", "4c", 0, 0.5, 0], ["Ge", "8i", 0.1866, 0.1866, 0.703]], "relaxed_in": "r²SCAN", "starting_structure": "a calculated one from the Open Quantum Materials Database"}, "values": {"plasma_frequency_eV": 0.85, "rms_fermi_velocity_1e5_m_per_s": 1.02, "resistivity_times_mean_free_path_1e-16_ohm_m2": 84.1, "lowest_plasma_frequency_eV": 0.74, "highest_plasma_frequency_eV": 0.9, "resistivity_times_mean_free_path_along_best_axis_1e-16_ohm_m2": 74.0, "resistivity_times_mean_free_path_along_worst_axis_1e-16_ohm_m2": 115}, "ground_state": {"method": "r²SCAN", "program": "dft", "energy_above_hull_meV_per_atom": 132, "magnetic_order": "antiferromagnetic"}, "notes_on_the_results": {"notes": ["The plasma frequency is 0.90 eV in the ab plane and 0.74 along c, with a root mean square of 0.85. On their own k-mesh, these sums have 0.42 states per eV and atom at the Fermi level.", "The resistivity times λ is 74.0 × 10⁻¹⁶ Ω m² in the ab plane and 115 along c, with a harmonic mean of 84.1.", "The remaining notes are on the crystal's structure and ground state.", "In its magnetic order, a distortion shifts atoms by up to 0.05 Å, which is averaged out in the structure that is given."]}, "run_times": {"this_property": ["r²SCAN single point with band energies, 5 runs (22 atoms, 256 k-points, spin-polarised): from 86 s (bands at 50 k-points) to 4.3 min (bands at 320 k-points) on 16 vCPUs (AMD EPYC), summing to 15 min.", "BoltzTraP2, band interpolation and Boltzmann transport, 3 runs (22 atoms, 12 bands): from 2 s (50 irreducible k-points) to 3 s (288 irreducible k-points) on 4 vCPUs (Intel Xeon), summing to 8 s.", "Together these used 3.9 vCPU-hours."]}}